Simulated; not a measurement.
{"formula": "NbWMo2", "space_group": "F-43m", "property": "plasma frequency and Fermi velocity", "method": {"name": "r²SCAN", "program": "The DFT code and BoltzTraP2 26.3.1", "known_error": "In our tests on 28 metals, its plasma frequencies missed the measured ones by 13% in the median and were mostly too high, most of all in the magnets Fe and FeSn, at 1.7 and 2.6 times the measured."}, "notes": ["BoltzTraP2 interpolated the bands from 256 irreducible k-points. The sums over the Fermi surface are at 300 K, without spin–orbit coupling. The plasma frequency is Drude's, unscreened. All electrons are taken to have one mean free path λ, which isn't calculated. Correlations that make electrons heavier are left out."], "values": {"plasma_frequency_eV": 7.2, "rms_fermi_velocity_1e5_m_per_s": 7.81, "resistivity_times_mean_free_path_1e-16_ohm_m2": 8.28}, "structure": {"cell": {"a": 6.375}, "sites": [["Nb", "4a", 0, 0, 0], ["W", "4c", 0.25, 0.25, 0.25], ["Mo", "4b", 0.5, 0.5, 0.5], ["Mo", "4d", 0.75, 0.75, 0.75]], "relaxed_in": "r²SCAN", "starting_structure": "a calculated one from the Open Quantum Materials Database"}, "ground_state": {"method": "r²SCAN", "program": "dft", "energy_above_hull_meV_per_atom": 41, "magnetic_order": "none"}, "notes_on_the_results": {"notes": ["On their own k-mesh, these sums have 0.53 states per eV and atom at the Fermi level.", "The remaining notes are on the crystal's structure and ground state.", "The crystal lies 41 meV per atom above another structure of this formula, one from OQMD in space group Fm-3m."]}, "run_times": {"this_property": ["r²SCAN single point with band energies, 5 runs (4 atoms, 9×9×9 k-mesh): from 10 s (bands at 47 k-points) to 29 s (bands at 320 k-points) on 4 vCPUs (Intel Xeon), summing to 97 s.", "BoltzTraP2, band interpolation and Boltzmann transport, 3 runs (4 atoms, 5 bands): from 10 s (47 irreducible k-points) to 13 s (120 irreducible k-points) on 4 vCPUs (AMD EPYC), summing to 35 s.", "Together these used 8.8 vCPU-minutes."]}}